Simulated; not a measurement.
{"formula": "TbMnO3", "space_group": "Pnma", "property": "the optical frequencies, with the atoms that move in each", "method": {"name": "lattice dynamics at Γ, starting from the crystal as relaxed in revTPSS", "program": "VASP 6.6.1", "run_in": "revTPSS", "as_run": ["VASP calculated the vibrations at Γ from displacements in revTPSS, for the relaxed crystal, in its magnetic order and averaged over that order's domains."], "in_general": "The harmonic frequencies at the zone centre of the primitive cell are calculated in the ground state's own method and magnetic order, for a metal or an insulator. They leave out the longitudinal shift, anharmonicity and the rest of the zone, so they can't show that a crystal is stable. Against 15 or more crystals' measurements, r²SCAN's and HSE06's highest frequency was typically 2 or 3% off, more if soft. Our DFT code gives the force constants, or VASP the forces on displaced atoms, from which our own scripts take them. The scripts impose the crystal's symmetry and the acoustic sum rule, and find the modes.", "caveats": ["Our PAW files hold the 4f electrons of Tb in the core, as those of a trivalent ion, so its 4f moments and levels are left out unless a method treats that shell by name."]}, "values": {"lowest_optical_vibration_at_Γ_in_cm⁻¹": 85, "highest_vibration_at_Γ_without_the_longitudinal_shift_in_cm⁻¹": 641}, "structure": {"cell": {"a": 5.864, "b": 7.359, "c": 5.243}, "sites": [["Tb", "4c", 0.0865, 0.25, 0.4791], ["Mn", "4a", 0, 0, 0], ["O", "4c", 0.468, 0.25, 0.608], ["O", "8d", 0.1747, 0.552, 0.7004]], "relaxed_in": "revTPSS", "starting_structure": "a measured one from the Crystallography Open Database"}, "notes_on_the_results": {"notes": ["VASP calculated the vibrations at Γ from displacements in revTPSS, for the relaxed crystal, in its magnetic order and averaged over that order's domains.", "Optical vibrations at Γ in cm⁻¹, each with the element that has the largest share of its kinetic energy: 85 (84% Tb), 98 (79% Tb), 110 (98% Tb), 112 (97% Tb), 116 (75% Tb), 137 (97% Tb), 137 (99% Tb), 158 (94% Tb), 163 (99% Tb), 167 (61% Mn), 170 (61% Mn), 180 (37% Tb), 185 (56% Mn), 194 (76% Mn), 198 (57% Mn), 220 (73% Mn), 252 (69% Mn), 256 (51% Mn), 271 (54% O), 271 (67% Mn), 277 (97% O), 283 (99% O), 298 (61% O), 301 (99% O), 307 (99% O), 315 (92% O), 317 (74% O), 318 (85% O), 324 (99% O), 324 (61% O), 327 (99% O), 343 (97% O), 346 (51% O), 366 (97% O), 371 (77% O), 382 (87% O), 385 (100% O), 388 (76% Mn), 444 (99% O), 449 (100% O), 453 (87% O), 454 (100% O), 468 (100% O), 484 (90% O), 489 (100% O), 500 (74% O), 504 (98% O), 505 (100% O), 520 (77% O), 520 (70% O), 545 (76% O), 551 (78% O), 554 (100% O), 579 (87% O), 588 (88% O), 596 (100% O), 641 (99% O). In a polar crystal these are the transverse frequencies.", "Each element's frequency in cm⁻¹, if one of its atoms moved in every primitive cell, all in step, with the other atoms held, as a root mean square over sites and directions: Tb 145, Mn 306 and O 423. The root mean square of all the frequencies at Γ, with the three acoustic ones as zero, is 361 cm⁻¹."]}, "run_times": {"this_calculation": ["VASP, revTPSS forces in one displaced cell for Γ phonons, 34 runs (40 atoms, 48 k-points, spin-polarised): 24 to 88 min each on 16 vCPUs, summing to 28 h."]}}